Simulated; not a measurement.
{"formula": "ZnBe2S3", "space_group": "Fdd2", "property": "point defect", "of": {"defect": "interstitial Be"}, "method": {"name": "r²SCAN supercell at one k-point, searched from several starting structures in PBEsol, corrected for its size, and set against HSE06's band edges", "program": "VASP 6.6.1, with our DFT code for the band edges and the permittivity, and pydefect 0.10.1 for the correction"}, "notes": ["Charges from +2 to −4 were calculated, in a supercell of 72 atoms whose images lie 10.0 Å apart. There, at one mean-value k-point, away from Γ, VASP relaxed 20 defect structures with PBEsol, and then, with r²SCAN, the best at each charge that the defect held. A relaxation stops, often at its first step in the second functional, once it is predicted to gain under 4 meV more in the first or 8 meV in the second, and that gain is counted. One that runs out of steps may have up to 50 meV left. The size correction (after Kumagai and Oba) uses a static permittivity of 7.7 to 7.8 by axis.", "The remaining notes are on the crystal's structure and ground state.", "The gap in r²SCAN is typically 20 to 30% too narrow, by our tests."], "structure": {"cell": {"a": 7.148, "b": 21.424, "c": 10.031}, "sites": [["Zn", "16b", 0.0017, 0.1696, 0], ["Be", "8a", 0, 0, 0.0005], ["Be", "8a", 0, 0, 0.4999], ["Be", "16b", 0.0009, 0.1656, 0.4991], ["S", "16b", 0.0018, 0.2576, 0.1332], ["S", "16b", 0.0161, 0.4212, 0.6233], ["S", "16b", 0.0162, 0.0825, 0.6174]], "relaxed_in": "r²SCAN", "starting_structure": "a calculated one from the Alexandria database"}, "values": {"host_band_gap_eV": 4.1, "stable_charges": [2, 1, 0, -1, -2], "transition_levels": [{"charges": "+2/+1", "above_valence_band_eV": 3.23, "below_conduction_band_eV": 0.87}, {"charges": "+1/0", "above_valence_band_eV": 3.44, "below_conduction_band_eV": 0.66}, {"charges": "0/-1", "above_valence_band_eV": 3.57, "below_conduction_band_eV": 0.53}, {"charges": "-1/-2", "above_valence_band_eV": null, "below_conduction_band_eV": null}], "formation_energy_with_fermi_level_at_valence_band_top_eV": {"+2": -1.4, "+1": null, "0": null, "-1": null, "-2": 12.43}, "formation_energy_with_fermi_level_in_mid_gap_eV": 2.7, "growth_for_these_energies": {"favours_the_defect": "most", "chemical_potentials_from_elements_at_0_K_eV": {"Be": -0.48}, "in_equilibrium_with": ["the phases into which the crystal would decompose, in its place", "elemental Zn", "solid BeS from the Materials Project", "solid ZnS from the Materials Project"]}, "opposite_growth": {"chemical_potentials_from_elements_at_0_K_eV": {"Be": -2.44}, "in_equilibrium_with": ["the phases into which the crystal would decompose, in its place", "elemental S", "solid BeS from the Materials Project"], "adds_to_formation_energy_eV": 1.96}, "unpaired_electrons": {"+2": 0, "+1": null, "0": null, "-1": null, "-2": 0}}, "ground_state": {"method": "r²SCAN", "program": "our DFT code", "energy_above_hull_meV_per_atom": 19, "magnetic_order": "none"}, "notes_on_the_results": {"notes": ["Aligned by the mean electrostatic potential, HSE06's valence-band top lies 0.46 eV below r²SCAN's, and its conduction-band bottom 0.09 eV above r²SCAN's, whose gap is 3.56 eV with the supercell's settings. Unless it is said below, a deep level stays put while those edges move, so its depth changes by that edge's shift.", "At a charge of +2, it has 4 S at 2.08 to 2.14 Å. At a charge of +1, with one unpaired electron and 51% of the atoms' spin on one Be, it has 3 S at 2.04 to 2.10 Å, 1 Be at 2.27 Å and 2 Zn at 2.30 to 2.40 Å. At a charge of 0, it has 2 Zn at 2.05 to 2.49 Å, 3 S at 2.15 Å and 1 Be at 2.38 Å. At a charge of −1, with one unpaired electron and 41% of the atoms' spin on one Be, it has 2 S at 1.99 to 2.08 Å, 2 Zn at 2.15 to 2.23 Å and 1 Be at 2.27 Å, and one Zn atom has moved 0.9 Å off its site. At a charge of −2, it has 2 S at 2.05 to 2.10 Å, 3 Zn at 2.17 to 2.24 Å and 1 Be at 2.21 Å, and 2 Zn atoms have moved 1.0 to 1.2 Å off their sites.", "These energies put the crystal 19 meV per atom above its competing phases of other formulas, which is within the functional's error, so it is taken as level with them, which narrows the chemical potentials' range or fixes them. From its element at 0 K, whatever else that would form, it costs 0.48 eV less.", "At a charge of −1 or −2 the defect has more electrons than its kind usually holds. The extra electrons may be trapped on the host's atoms beside it, and no run shows whether they would be lower if trapped far away. At charges of −2, −3 and −4, besides the usual starting structures, three of the structures began with this Be in the void that it takes at a charge of 0, and two in other voids that were used for the positive charges. No such starting structure gave a lower state that holds its charge.", "With the Fermi level near enough to the valence-band top its energy is below zero, so it would form until it had pushed the Fermi level back.", "The charges +1, 0 and −1 are stable by 0.10 eV at most, which is within this method's error, so they may not all be stable. Each charge's spin was chosen at a k-point that splits degenerate levels, and in PBEsol unless another came close there, so a higher one may be the true one. Only its likeliest places were calculated, so a lower one may have been missed. Only the nearest neighbours are listed, so longer bonds may be left out. HSE06 often makes so wide a gap too narrow, by a few tenths of an eV or, in the widest, by over 2 eV, so levels may lie further from one edge or both than is given, and one just inside the true gap may be missed. The edges' error also passes into the formation energies of charged states, and of those with a shallow or localised carrier.", "At some charges this Be may be lower in a void between cations, since the search didn't start it in every void. So the values that this is likeliest to change aren't given, and the others are for the structures that were found."], "on_the_method": {"known_error": "This sort of defect wasn't checked systematically, but donors' levels deeper than 0.1 eV were 0.4 eV from measured ones on average, and anion vacancies' 0.6 eV; formation energies were 0.5 eV off for Schottky and Frenkel pairs, nearly all in halides, and a like calculation of neutral oxygen vacancies was 0.8 eV off."}}, "run_times": {"this_property": ["Our DFT code, r²SCAN single point (24 atoms, 32 k-points): 13 s on 4 vCPUs (Intel Xeon).", "Our DFT code, HSE06 single point with band energies (24 atoms, 15 k-points, bands at 1 k-point): 45 s on 16 vCPUs (AMD EPYC).", "Our DFT code, r²SCAN single point with band energies (24 atoms, 63 k-points, bands at 4 k-points): 18 s on 4 vCPUs (Intel Xeon).", "Our DFT code, r²SCAN DFPT Γ-point phonons, permittivity and Born charges with their ground state (24 atoms, 32 k-points, further k-points of its own for the field's response): 78 s on 16 vCPUs (AMD EPYC).", "pydefect, finite-size charge corrections, 26 runs: 2 to 5 s each on 4 vCPUs (AMD EPYC), summing to 90 s.", "Its runs, timed or not, include those on the perfect crystal, and any on an element, but not those behind its hull of competing phases."]}}